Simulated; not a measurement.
{"series": "Guests making the same hops into vacancies of amorphous Ru₅₀Ti₅₀, in which only the guest changes", "guest": "P", "host": "amorphous Ru₅₀Ti₅₀", "what": "One P atom on a site of Ru or Ti, hopping into a vacancy of that site's element beside it. A real glass needn't diffuse by vacancies, which can close up, above all when it's warm.", "method": "Plane-wave PAW DFT in our DFT code, in neutral cells at the host's own lattice, with a Gaussian smearing of 0.1 eV and no vibrational terms. r²SCAN relaxed the atoms to about 0.025 eV/Å, and ran climbing-image elastic bands to 0.06, at the one k-point (¼, ¼, ¼) and without the program's default test that a top has only one unstable direction. Its energies are single points with a search for lower electronic states, on a shifted 2×2×2 mesh, with a smooth cutoff centred on 510 eV, and are extrapolated to no smearing. PBEsol and RPBE have the same structures, scaled to the host's volume in that functional, with no relaxation or search of their own, so a very low barrier can come out negative. They start from r²SCAN's state, or for a foreign guest from V to Ni afresh, with a moment on it.", "search": "The learned potential PET-MAD-S 1.6 tried 24 random vacancies, each with up to three of its nearest like atoms. 20 stayed open at both ends of a hop with a barrier, and each took its easiest such hop. r²SCAN ran 12 of them for the host's own atom, and these are among those that it confirmed. So they aren't a fair sample of all its sites, and probably favour that atom over a guest. A guest starts from that atom's band. The potential also relaxed three bowed paths for it, and r²SCAN ran the lowest that went another way, if that was about as low. Other neighbours' hops, and the vacancy's way back round the guest, weren't tried.", "definitions": "The substitution energy is that of exchanging a host atom for the guest, with both elements as reservoirs. It and the binding count from any lower state to which the host relaxed once its atom was put back (host_settled_by_eV). A vacancy's formation energy is against its own element too. The binding is positive where the guest makes the vacancy cheaper to form. The barrier is the path's top over its start. The activation over the host's own atom is the guest's barrier, less that atom's on the same hop and less the binding. An element's reference is its crystal, relaxed in each functional: black P, which swells by over 30% in RPBE; hexagonal close-packed Ru; hexagonal close-packed Ti. A rate is (kT/h) exp(−barrier/kT), with that prefactor assumed, for a guest that is already at the start. It ignores the hop back, and so is no rate of diffusion. Neighbours lie within 0.45 Å of the sum of the two covalent radii. Charges and volumes are Bader's, and are null where the program warned of unstable basins at or beside the guest, and for Be, whose charges proved erratic. Moments are Hirshfeld's, and in a host that is otherwise no magnet a small one on the cell alone may be an artefact. atoms_near lists those within 3.6 Å of the guest, by their x, y and z from it in Å. band is at the one k-point, and gives each image's distance of the guest from its start in Å, and its energy in eV. Of the other bands, an unfinished one was usually stopped as too high, so its top is no saddle, and one to no well ends under 0.05 eV below its top. band's_warnings are the program's own codes. estimated_change_at_a_relaxed_volume_eV comes from the pressures and the bulk modulus, and isn't included in any value.", "lab_check": "This missed its check. In 14 cases in glasses of metals alone, changes between guests in the main method's mean activation over the host's own atom were set against those in measured activation energies of diffusion (Hahn et al., 1987; Dörner and Mehrer, 1991; Sharma et al., 1994; Faupel et al., 2003). They were off by a mean of 0.28 eV, or 99% of their measured size, and 3 of the 6 over 0.3 eV had the right sign. No barrier, binding, substitution energy or vacancy's energy was checked by itself.", "known_errors": "Sites differ, and one guest's barriers in one host scatter by a median 60% of their mean. A missed path leaves a barrier too high. Twice as many bowed paths from another seed moved 48 barriers by a mean of 0.000 eV (0.0% of their mean size). Going from the one k-point to the mesh moved 1309 barriers of voids and vacancies by a mean of 0.05 eV (5% of their mean size), and a 3×3×3 mesh then moved 16 voids' barriers by a mean of 0.02 eV (1% of their mean size). VASP's r²SCAN, on the same structures, differed from 23 barriers by a mean of 0.005 eV (0.5% of their mean size). The test of a top's order left 13 voids' barriers unchanged, 12 of them in metallic glasses. Three more, in trial cells of nitrides, gave no comparison, as the repeat found a lower start. No larger cell was tried.", "the_host": {"cells": "3 periodic cells with no surface, chosen from four or five for a low energy and no strong Bragg peak, though so small a cell can be partly ordered or demixed. Learned potentials quenched them from the melt (NEP89, under 1 GPa, at about 100 K/ps; PET-MAD-S 1.6 at about 100 and 2000 K/ps). The learned PET-MAD-S 1.6 annealed each briefly and kept whichever of 510 or more local disturbances, swaps of unlike atoms among them, lowered it, and r²SCAN relaxed it to about zero stress. Such a glass can still settle further, and a deposited film can be more porous, less pure or crystalline.", "atoms_in_a_cell": {"Ru": 50, "Ti": 50}, "in_r²SCAN_without_spin": {"density_g_cm3": 8.17, "one_cell's_rough_bulk_modulus_GPa": 200, "states_at_the_Fermi_level_per_eV_and_atom": 0.7, "mean_Bader_charges_e": {"Ru": -1.29, "Ti": 1.29}}}, "over_the_hops": {"on_Ru_sites": {"substitution_energy_eV": {"count": 3, "mean": {"r²SCAN": -1.38, "PBEsol": -1.57, "RPBE": -1.22}, "r²SCAN's_range": [-1.47, -1.33], "r²SCAN's_standard_error": 0.05, "methods'_agreement_beyond_0.05_eV": {"on_each_member's_sign": {"agree": 3, "disagree": 0}, "on_each_pair's_order": {"agree": 2, "disagree": 0, "too_close_to_tell": 1}}}, "binding_to_the_vacancy_eV": {"count": 3, "mean": {"r²SCAN": 0.11, "PBEsol": 0.09, "RPBE": 0.07}, "r²SCAN's_range": [-0.1, 0.3], "r²SCAN's_standard_error": 0.11, "methods'_agreement_beyond_0.05_eV": {"on_each_member's_sign": {"agree": 2, "disagree": 0, "too_close_to_tell": 1}, "on_each_pair's_order": {"agree": 3, "disagree": 0}}}, "barrier_eV": {"count": 3, "mean": {"r²SCAN": 0.48, "PBEsol": 0.47, "RPBE": 0.42}, "r²SCAN's_range": [0.42, 0.59], "r²SCAN's_standard_error": 0.06, "methods'_agreement_beyond_0.05_eV": {"on_each_member's_sign": {"agree": 3, "disagree": 0}, "on_each_pair's_order": {"agree": 2, "disagree": 0, "too_close_to_tell": 1}}}, "activation_over_the_host's_own_atom_eV": {"count": 3, "mean": {"PBEsol": -0.31, "RPBE": -0.32}, "r²SCAN's_range": [-0.23], "r²SCAN's_standard_error": 0.12, "methods'_agreement_beyond_0.05_eV": {"on_each_member's_sign": {"agree": 3, "disagree": 0}, "on_each_pair's_order": {"agree": 2, "disagree": 0, "too_close_to_tell": 1}}}}, "on_Ti_sites": {"substitution_energy_eV": {"count": 1, "mean": {"r²SCAN": -0.62, "PBEsol": -0.83, "RPBE": -0.56}, "methods'_agreement_beyond_0.05_eV": {"on_each_member's_sign": {"agree": 1, "disagree": 0}}}, "binding_to_the_vacancy_eV": null, "barrier_eV": null, "activation_over_the_host's_own_atom_eV": null}}, "hops": [{"hop": 1, "cell": 1, "between_sites_of": "Ru", "barrier_eV": {"r²SCAN": 0.59, "PBEsol": 0.59, "RPBE": 0.52}, "end_over_start_eV": {"r²SCAN": 0.31, "PBEsol": 0.32, "RPBE": 0.27}, "substitution_energy_eV": {"r²SCAN": -1.33, "PBEsol": -1.54, "RPBE": -1.21}, "binding_to_the_vacancy_eV": {"r²SCAN": 0.13, "PBEsol": 0.07, "RPBE": 0.03}, "activation_over_the_host's_own_atom_eV": {"r²SCAN": -0.25, "PBEsol": -0.21, "RPBE": -0.19}, "barrier_of_the_host's_own_atom_eV": {"r²SCAN": 0.7, "RPBE": 0.68}, "vacancy's_formation_energy_with_no_guest_eV": {"r²SCAN": 1.43, "PBEsol": 1.34, "RPBE": 1.22}, "log10_of_the_hop's_rate_per_s": {"100 °C": {"r²SCAN": 4.9, "PBEsol": 4.9, "RPBE": 5.9, "spread": 1.0}, "400 °C": {"r²SCAN": 8.7, "PBEsol": 8.7, "RPBE": 9.3, "spread": 0.6}}, "in_r²SCAN": {"with_no_vacancy": {"distance_from_the_site_Å": 0.6, "neighbours": {"Ru": {"count": 3, "shortest_Å": 2.34, "mean_Å": 2.46}, "Ti": {"count": 7, "shortest_Å": 2.48, "mean_Å": 2.74}}, "charge_e": -1.32, "volume_Å³": 18.4, "moment_μB": 0.0}, "at_the_start": {"neighbours": {"Ru": {"count": 2, "shortest_Å": 2.48, "mean_Å": 2.55}, "Ti": {"count": 8, "shortest_Å": 2.63, "mean_Å": 2.75}}, "charge_e": -1.57, "volume_Å³": 21.1, "moment_μB": 0.0}, "at_the_top": {"neighbours": {"Ru": {"count": 2, "shortest_Å": 2.31, "mean_Å": 2.4}, "Ti": {"count": 4, "shortest_Å": 2.44, "mean_Å": 2.63}}, "charge_e": -1.17, "volume_Å³": 20.7, "moment_μB": 0.0, "atoms_near": "Ru 1.12 -1.38 -1.48; Ti -2.07 0.08 1.29; Ti 0.18 2.05 1.35; Ru 2.21 1.07 -0.33; Ti -0.81 -2.64 -0.31; Ti -2.38 -0.47 -1.47; Ru 2.15 0.10 2.34; Ti 2.86 -1.39 0.61; Ru 0.92 -2.50 1.94; Ti -0.13 -0.71 3.38; Ti 0.41 3.34 -1.12; Ti 1.99 0.59 -2.90"}, "moving_most_across_the_top": "the guest", "at_the_end": {"neighbours": {"Ru": {"count": 4, "shortest_Å": 2.38, "mean_Å": 2.47}, "Ti": {"count": 5, "shortest_Å": 2.52, "mean_Å": 2.71}}, "charge_e": -1.0, "volume_Å³": 18.1, "moment_μB": 0.0}, "jump_Å": 2.06, "neighbours_left_behind": 6, "other_atoms_that_moved_over_1_Å": [], "band": [[0.0, 0.0], [0.1, 0.05], [0.5, 0.35], [0.9, 0.62], [1.2, 0.68], [1.7, 0.5], [2.1, 0.34]], "moved_with_spin": false, "rise_in_the_cell's_pressure_from_start_to_top_GPa": 0.45, "estimated_change_at_a_relaxed_volume_eV": {"barrier": 0.02}}}, {"hop": 2, "cell": 1, "between_sites_of": "Ru", "barrier_eV": {"r²SCAN": 0.42, "PBEsol": 0.43, "RPBE": 0.4}, "end_over_start_eV": {"r²SCAN": 0.03, "PBEsol": 0.06, "RPBE": 0.01}, "substitution_energy_eV": {"r²SCAN": -1.35, "PBEsol": -1.52, "RPBE": -1.17}, "binding_to_the_vacancy_eV": {"r²SCAN": -0.1, "PBEsol": -0.06, "RPBE": -0.05}, "activation_over_the_host's_own_atom_eV": {"r²SCAN": -0.23, "PBEsol": -0.2, "RPBE": -0.22}, "barrier_of_the_host's_own_atom_eV": {"r²SCAN": 0.74, "PBEsol": 0.69, "RPBE": 0.67}, "vacancy's_formation_energy_with_no_guest_eV": {"r²SCAN": 1.45, "PBEsol": 1.38, "RPBE": 1.3}, "log10_of_the_hop's_rate_per_s": {"100 °C": {"r²SCAN": 7.2, "PBEsol": 7.0, "RPBE": 7.5, "spread": 0.5}, "400 °C": {"r²SCAN": 10.0, "PBEsol": 9.9, "RPBE": 10.2, "spread": 0.3}}, "in_r²SCAN": {"with_no_vacancy": {"distance_from_the_site_Å": 0.3, "neighbours": {"Ru": {"count": 3, "shortest_Å": 2.47, "mean_Å": 2.56}, "Ti": {"count": 7, "shortest_Å": 2.52, "mean_Å": 2.66}}, "charge_e": -1.39, "volume_Å³": 18.7, "moment_μB": 0.0}, "at_the_start": {"neighbours": {"Ru": {"count": 2, "shortest_Å": 2.43, "mean_Å": 2.59}, "Ti": {"count": 7, "shortest_Å": 2.53, "mean_Å": 2.61}}, "charge_e": -1.58, "volume_Å³": 20.6, "moment_μB": 0.0, "atoms_near": "Ru -0.26 -0.39 -2.39; Ti -0.75 2.22 0.94; Ti -2.05 -0.49 1.43; Ti 0.88 -2.23 -0.88; Ti -2.24 0.43 -1.31; Ti 1.08 1.80 -1.64; Ti 2.56 0.56 0.54; Ti 0.91 -1.47 2.07; Ru -1.74 -2.05 -0.53; Ru 2.48 -0.55 -2.20"}, "at_the_top": {"neighbours": {"Ti": {"count": 8, "shortest_Å": 2.48, "mean_Å": 2.69}}, "charge_e": -1.7, "volume_Å³": 22.6, "moment_μB": 0.0}, "moving_most_across_the_top": "the guest", "at_the_end": {"neighbours": {"Ru": {"count": 2, "shortest_Å": 2.46, "mean_Å": 2.47}, "Ti": {"count": 7, "shortest_Å": 2.45, "mean_Å": 2.64}}, "charge_e": -1.54, "volume_Å³": 20.3, "moment_μB": 0.0}, "jump_Å": 2.86, "neighbours_left_behind": 6, "other_atoms_that_moved_over_1_Å": [], "band": [[0.0, 0.0], [0.4, 0.3], [0.7, 0.42], [1.4, 0.22], [1.9, 0.13], [2.5, 0.23], [2.9, -0.04]], "moved_with_spin": false, "rise_in_the_cell's_pressure_from_start_to_top_GPa": -0.03, "estimated_change_at_a_relaxed_volume_eV": {"barrier": 0.0}}}, {"hop": 3, "cell": 2, "between_sites_of": "Ru", "barrier_eV": {"r²SCAN": 0.42, "PBEsol": 0.39, "RPBE": 0.33}, "end_over_start_eV": {"r²SCAN": -0.17, "PBEsol": -0.2, "RPBE": -0.25}, "substitution_energy_eV": {"r²SCAN": -1.47, "PBEsol": -1.66, "RPBE": -1.28}, "binding_to_the_vacancy_eV": {"r²SCAN": 0.3, "PBEsol": 0.24, "RPBE": 0.24}, "activation_over_the_host's_own_atom_eV": {"r²SCAN": -0.6, "PBEsol": -0.51, "RPBE": -0.56}, "vacancy's_formation_energy_with_no_guest_eV": {"PBEsol": 1.84, "RPBE": 1.68}, "log10_of_the_hop's_rate_per_s": {"100 °C": {"r²SCAN": 7.2, "PBEsol": 7.6, "RPBE": 8.4, "spread": 1.2}, "400 °C": {"r²SCAN": 10.0, "PBEsol": 10.2, "RPBE": 10.7, "spread": 0.7}}, "in_r²SCAN": {"with_no_vacancy": {"distance_from_the_site_Å": 0.4, "neighbours": {"Ru": {"count": 6, "shortest_Å": 2.39, "mean_Å": 2.57}, "Ti": {"count": 4, "shortest_Å": 2.63, "mean_Å": 2.7}}, "charge_e": -0.78, "volume_Å³": 15.3, "moment_μB": 0.0}, "at_the_start": {"neighbours": {"Ru": {"count": 5, "shortest_Å": 2.38, "mean_Å": 2.56}, "Ti": {"count": 4, "shortest_Å": 2.54, "mean_Å": 2.65}}, "charge_e": -0.83, "volume_Å³": 16.6, "moment_μB": 0.0, "cell's_moment_μB": 1.0, "atoms_near": "Ru -2.20 -0.89 0.18; Ru 0.65 1.19 -2.04; Ru -1.19 0.96 2.02; Ti 0.76 2.41 0.29; Ru 2.57 0.54 0.09; Ti -1.39 -0.29 -2.22; Ti 1.13 -0.02 2.39; Ti 1.90 -2.02 -0.12; Ru -0.36 -2.79 0.05; Ru -1.12 -1.70 2.48; Ru 0.81 -1.76 -2.56"}, "at_the_top": {"neighbours": {"Ru": {"count": 3, "shortest_Å": 2.27, "mean_Å": 2.34}, "Ti": {"count": 4, "shortest_Å": 2.46, "mean_Å": 2.69}}, "charge_e": -0.85, "volume_Å³": 18.2, "moment_μB": 0.0, "cell's_moment_μB": 0.6, "atoms_near": "Ru -1.50 -1.68 0.28; Ru -0.82 0.39 2.15; Ru 1.33 0.52 -1.96; Ti 1.62 1.82 0.31; Ti -0.66 -1.01 -2.19; Ti -2.82 0.35 -0.04; Ti 1.68 -0.57 2.37; Ti -1.65 1.98 -2.23; Ru -0.42 -2.32 2.53; Ru 3.48 -0.06 0.10; Ti -1.69 2.65 1.62; Ti 2.54 -2.46 -0.14; Ru 0.35 -3.52 0.08"}, "moving_most_across_the_top": "the guest", "at_the_end": {"neighbours": {"Ru": {"count": 4, "shortest_Å": 2.3, "mean_Å": 2.5}, "Ti": {"count": 6, "shortest_Å": 2.47, "mean_Å": 2.69}}, "charge_e": -1.07, "volume_Å³": 16.7, "moment_μB": 0.0}, "jump_Å": 2.45, "neighbours_left_behind": 5, "other_atoms_that_moved_over_1_Å": [], "band": [[0.0, 0.0], [0.0, 0.04], [0.2, 0.07], [0.5, 0.2], [1.0, 0.39], [1.6, 0.13], [1.8, -0.05], [1.9, -0.13], [2.2, -0.19], [2.5, -0.25]], "moved_with_spin": false, "rise_in_the_cell's_pressure_from_start_to_top_GPa": 0.24, "estimated_change_at_a_relaxed_volume_eV": {"barrier": 0.01}}}, {"hop": 4, "cell": 3, "between_sites_of": "Ti", "no_barrier": "Beside this guest, a host atom (Ru) moved into the vacancy, so the guest doesn't make this hop.", "no_binding": "The vacancy didn't stay open beside this guest.", "substitution_energy_eV": {"r²SCAN": -0.62, "PBEsol": -0.83, "RPBE": -0.56}, "vacancy's_formation_energy_with_no_guest_eV": {"r²SCAN": 2.28, "PBEsol": 2.26, "RPBE": 2.06}, "in_r²SCAN": {"with_no_vacancy": {"distance_from_the_site_Å": 0.5, "neighbours": {"Ru": {"count": 5, "shortest_Å": 2.35, "mean_Å": 2.45}, "Ti": {"count": 4, "shortest_Å": 2.53, "mean_Å": 2.68}}, "charge_e": -0.75, "volume_Å³": 14.9, "moment_μB": 0.0}, "at_the_start": {"neighbours": {"Ru": {"count": 7, "shortest_Å": 2.3, "mean_Å": 2.57}, "Ti": {"count": 3, "shortest_Å": 2.64, "mean_Å": 2.77}}, "charge_e": -0.51, "volume_Å³": 14.1, "moment_μB": 0.0, "atoms_near": "Ru -1.10 -1.25 1.58; Ru -0.52 1.97 -1.14; Ru 1.61 1.65 0.63; Ru -0.19 -0.53 -2.39; Ru 2.36 -0.95 -0.04; Ti -1.76 -1.77 -0.86; Ti 1.22 0.19 2.49; Ti -2.69 0.95 0.35; Ru 0.58 -2.87 -0.47; Ru -1.01 1.47 2.38; Ru 2.10 1.10 -2.00; Ti 1.31 -2.48 2.01"}}}], "run_times": ["r²SCAN relaxations and elastic bands in our DFT code, for a hop into a vacancy, 4 runs (99 atoms): 27 to 46 s each on one H200.", "searches for lower electronic states, and single points in r²SCAN, PBEsol and RPBE, in our DFT code, 6 runs (99 to 100 atoms): 41 to 124 s each on one H200.", "a search for paths on the learned potential PET-MAD-S 1.6, 4 runs (99 atoms): 481 to 713 s each on 4 vCPUs (AMD EPYC).", "r²SCAN relaxations and elastic bands in our DFT code, for a hop into a vacancy, 4 runs (99 atoms): 24 to 53 s each on one H100.", "searches for lower electronic states, and single points in r²SCAN, PBEsol and RPBE, in our DFT code, 9 runs (99 to 100 atoms): 41 to 158 s each on one H100.", "r²SCAN relaxations in our DFT code, of a guest on the host's site, 4 runs (100 atoms): 183 to 362 s each on 8 vCPUs (AMD EPYC 9755, Intel Xeon 6975P-C).", "r²SCAN relaxation of an element's crystal in our DFT code, 3 runs (2 to 4 atoms): 12 to 27 s each on 8 vCPUs (AMD EPYC).", "PBEsol relaxation of an element's crystal in our DFT code, 3 runs (2 to 4 atoms): 8 to 21 s each on 8 vCPUs (AMD EPYC).", "RPBE relaxation of an element's crystal in our DFT code, 3 runs (2 to 4 atoms): 8 to 36 s each on 8 vCPUs (AMD EPYC)."]}